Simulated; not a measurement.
{"formula": "Ni3Pd7", "space_group": "C2/m", "property": "surface energy and work function", "of": {"face": "(0 1 0)", "termination": "Ni3Pd7, with Ni3Pd7 at 1.92 Å beneath it as cut"}, "method": {"name": "r²SCAN on a slab", "program": "dft", "known_error": "In our r²SCAN tests on four faces of Fe and Ni, work functions were 0.25 to 1.0 eV too low, and Fe's mean surface energy matched measurement; other magnets' are untested."}, "notes": ["The slab was started in the crystal's magnetic order, and no other was tried at the face.", "The surface stress is rough: in our test on one face of a metal, it went from 0.8 to 1.9 N/m with the mesh and the thickness.", "The moments are sizes, for each element's outermost atoms, however deep those lie. Each is within a sphere whose radius is about 0.4 of its atom's shortest bond, so a change in that bond at the face changes the value by that alone.", "The cut breaks 27.7 Ni–Pd (2.61 to 2.80 Å), 24.9 Pd–Pd (2.69 to 2.76 Å) and 2.8 Ni–Ni (2.77 Å) bonds per nm², for the two new faces together.", "The slab is bare and stoichiometric. A learned potential (PET-OMat) chose its cut and starting positions, from which r²SCAN relaxed it. A reconstruction may have been missed, and no other thickness was tried.", "The remaining notes are on the crystal's structure and ground state.", "r²SCAN can give a metal moments that are too large, or that the real one lacks, and can choose the wrong order."], "structure": {"cell": {"a": 13.672, "b": 3.85, "c": 5.408, "beta": 102.21}, "sites": [["Ni", "2a", 0, 0, 0], ["Ni", "4i", 0.1992, 0, 0.6069], ["Pd", "2c", 0, 0, 0.5], ["Pd", "4i", 0.2017, 0, 0.1135], ["Pd", "4i", 0.3916, 0, 0.6774], ["Pd", "4i", 0.4041, 0, 0.185]], "relaxed_in": "r²SCAN", "starting_structure": "a calculated one from the Alexandria database", "slab": {"atoms": 60, "thickness_A": 11.5, "surface_cell": {"a": 5.41, "b": 13.6, "gamma": 79.3}}}, "values": {"surface_energy_J_per_m2": 1.76, "work_function_eV": 4.84, "tensile_surface_stress_averaged_over_directions_N_per_m": 2.5, "outer_atoms_move_out_from_slab_middle_A": {"Ni": -0.14, "Pd": 0.05}, "moment_within_spheres_of_topmost_atoms_μB": {"Ni": 1.26, "Pd": 0.25}, "their_moment_within_spheres_in_the_crystal_μB": {"Ni": 1.14, "Pd": 0.31}}, "ground_state": {"method": "r²SCAN", "program": "dft", "energy_above_hull_meV_per_atom": 33, "magnetic_order": "ferromagnetic"}, "notes_on_the_results": {"notes": ["Relaxing forms new Pd–Pd bonds of 2.78 Å in place of severed ones."]}, "run_times": {"this_property": ["The learned potential PET-OMat, first guess at the structure, which DFT may not use (10 atoms): 10 s on 4 vCPUs (Intel Xeon).", "The learned potential PET-OMat, screening and relaxations of candidate slabs, 3 runs (at most 96 atoms): from 30 s (1 face) to 3.6 min (16 faces) on 16 vCPUs (AMD EPYC), summing to 4.7 min.", "r²SCAN relaxation in a fixed cell, 3 runs (spin-polarised, cell with vacuum): from 4.8 min (50 atoms, 24 k-points, 4 steps) to 9.9 min (60 atoms, 21 k-points, 11 steps) on 16 vCPUs (Intel Xeon), summing to 20 min.", "r²SCAN single point, 6 runs (spin-polarised): from 3.4 min (10 atoms, 1,360 k-points) to 18 min (50 atoms, 50 k-points, cell with vacuum) on 16 vCPUs (Intel Xeon), summing to 45 min.", "Together these used 19 vCPU-hours.", "These runs were for 3 cuts of its faces together."]}}